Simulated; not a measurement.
{"formula": "Co4Pt", "space_group": "Imma", "property": "magnetic moments under pressure", "method": {"name": "r²SCAN, from cells of slightly less and more volume with the shape and atoms relaxed, at 0 K", "program": "dft", "known_error": "In our tests of r²SCAN on three strongly magnetic metals, the net moment's fall with pressure was within 12% of the measured one in two of them, but three times too small in YFe₂, and in 29 crystals whose d ln m/d ln V was 1 or more, another meta-GGA found no magnetic order in half, and typically differed by a factor of two in the rest."}, "notes": ["The values leave out spin–orbit coupling.", "The remaining notes are on the crystal's structure and ground state.", "r²SCAN puts the magnetic metals Cr, Fe and Co too low in energy beside many of their compounds, so one that has been made can seem unstable, most of all where that element is among its competing phases.", "r²SCAN can give a metal moments that are too large, or that the real one lacks, and can choose the wrong order."], "caution": "Some of these results are doubtful; see the notes after them.", "structure": {"cell": {"a": 3.917, "b": 5.07, "c": 11.961}, "sites": [["Co", "4a", 0, 0, 0], ["Co", "4e", 0, 0.25, 0.3895], ["Co", "8h", 0, 0.0155, 0.2003], ["Pt", "4e", 0, 0.25, 0.6067]], "relaxed_in": "r²SCAN", "starting_structure": "a calculated one from the Alexandria database"}, "values": {"log_moment_slope_with_log_volume": 0.44, "hydrostatic_bulk_modulus_GPa": 221}, "ground_state": {"method": "r²SCAN", "program": "dft", "energy_above_hull_meV_per_atom": 50, "magnetic_order": "ferromagnetic"}, "notes_on_the_results": {"notes": ["With 2% less and more volume (steps of 0.02 in ln V), and the shape and atoms relaxed, in the same magnetic order, the pressure changes by +4.62 and −4.20 GPa, which is a bulk modulus of 221 GPa. Each 1% of volume changes a by 0.31%, b by 0.35% and c by 0.34%.", "The integral of the spin density's size, which is 1.84 μB per atom, changes by −0.91% when squeezed and by +0.85% when stretched, so d ln m/d ln V is 0.44. The net moment changes by −0.059 and +0.054 μB per formula unit.", "In this method a strain lowers the structure's energy, so it is mechanically unstable, and these results are for it with its symmetry kept."]}, "run_times": {"this_property": ["r²SCAN relaxation in a fixed cell, 8 runs (10 atoms, 960 k-points, spin-polarised): from 23 s (1 step) to 58 s (3 steps) on 16 vCPUs (AMD EPYC), summing to 5.1 min."]}}